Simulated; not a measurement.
{"series": "The residual resistivity of amorphous Mo–Si–N with Mo:Si about 2:3", "what_changes": "the share of N", "about": "These values are gathered from the members' own records, and the series may have further members that aren't given here. A pair of members is compared in the methods that have both. The methods disagree on it if two put it in opposite orders, each by more than any stated margin, and it's otherwise too close to tell if one is within that margin. Signs are counted likewise. A percentage is null where the mean size is within the margin. Agreement between methods doesn't show that they're right.", "quantities": [{"quantity": "the residual resistivity, in µΩ·cm", "methods_and_checks": ["The Kubo–Greenwood formula on plane-wave DFT in VASP, with our own extrapolation from an added scattering rate η to none, in three glasses of about 140 atoms that a learned potential quenched, with their atoms at rest after relaxations by a learned potential and then PBEsol. The cells' scatter leaves a value unsure by several per cent or more, in all the methods alike, so close members' order is unsure. We haven't tested the size of the glass's cell, or the speed of its quench. This method missed its lab check on glasses. r²SCAN (or PBEsol, for one with moments) was off by a factor of 1.5 on average, where our limit for passing is 1.35, against the measured resistivities of 14 amorphous alloys of transition metals with Si, Al or N. It was too low for 12 of them, and sevenfold too low for the richest in Si. It also put two of Ti with Si in the wrong order, among three pairs that differ only in composition. All were of two elements, only one had N, and none had Cu, Ru, Rh, Ir, B, C, O or two transition metals."], "members": [{"member": "10.0 at.% N", "note": "Above about 300 µΩ·cm, localisation and the functionals' too small gaps matter, so the true value may be far higher. In our lab check, glasses with 65% of Si or more came out too low, by up to sevenfold. Its Si atoms have on average 0.4 N within 2.2 Å. So fast a quench keeps much of the melt's chemical order, and a real film may have more such bonds, and another resistivity.", "r²SCAN": 342.0, "PBEsol": 312.0, "LDA": 310.0}, {"member": "25.0 at.% N", "note": "Above about 300 µΩ·cm, localisation and the functionals' too small gaps matter, so the true value may be far higher. In our lab check, glasses with 65% of Si or more came out too low, by up to sevenfold. Its Si atoms have on average 1.2 N within 2.2 Å. So fast a quench keeps much of the melt's chemical order, and a real film may have more such bonds, and another resistivity.", "r²SCAN": 477.0, "PBEsol": 436.0, "LDA": 433.0}], "agreement": {"margin": 10.0, "all methods": {"on_each_member's_sign": {"agree": 2, "disagree": 0}, "on_each_pair's_order": {"agree": 1, "disagree": 0}}, "PBEsol against r²SCAN": {"on_each_member's_sign": {"agree": 2, "disagree": 0}, "on_each_pair's_order": {"agree": 1, "disagree": 0}, "mean_difference": -35.5, "mean_absolute_difference_as_percent_of_the_mean_size": 8.7, "mean_absolute_difference_in_changes_between_members_as_percent_of_their_mean_size": 8.1}, "LDA against r²SCAN": {"on_each_member's_sign": {"agree": 2, "disagree": 0}, "on_each_pair's_order": {"agree": 1, "disagree": 0}, "mean_difference": -38.0, "mean_absolute_difference_as_percent_of_the_mean_size": 9.3, "mean_absolute_difference_in_changes_between_members_as_percent_of_their_mean_size": 8.9}}}]}